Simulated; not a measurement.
{"formula": "Ca5Ir2Bi", "space_group": "I4/mcm", "property": "relaxed structure and formation energy", "method": {"name": "r²SCAN", "program": "dft", "known_error": "On alloys and other crystals with few anions or none in our tests, it missed measured formation enthalpies by 0.05 eV per atom and volumes by 1.5% on average. Its competing phases and elements may have used any of our builds. Put on one zero, their energies agreed within 0.13 meV per atom in nine of ten, but about one magnetic run in fifty ended in another state."}, "notes": ["A learned potential took the relaxation's first steps, and DFT finished it. No distortion of lower symmetry was looked for, except any that an order of spins or orbitals brings, so the crystal may be unstable against one.", "The values with spin–orbit coupling rest on a further run, with no atom moved. All the others leave it out. In our tests on four compounds of Pb, formation energies lay 0.12 eV per atom below measured enthalpies on average without the coupling, and 0.03 below with it.", "The hull is built from a list of measured and predicted phases of these elements, in the same method. Most of those were relaxed by a learned potential and then loosely by DFT, which in a few left the potential's cell as it was.", "In our tests the cohesive energies of 22 transition metals missed by 0.4 eV per atom on average, and a compound carries its elements' errors in proportion.", "Without spin–orbit coupling, which lowers free atoms of Tl, Pb, Bi and Po, the cohesive energy is too high.", "The states at the Fermi level are averaged over about 0.1 eV.", "A label such as Ca1 counts that element's sites, in the structure's order.", "The formation energy is relative to fcc Ca, fcc Ir and rhombohedral Bi.", "Our list of phases has no other structure of this formula, so none was compared."], "structure": {"cell": {"a": 7.712, "c": 14.89}, "sites": [["Ca", "4c", 0, 0, 0], ["Ca", "16l", 0.1753, 0.6753, 0.1275], ["Ir", "8h", 0.3823, 0.8823, 0], ["Bi", "4a", 0, 0, 0.25]], "relaxed_in": "r²SCAN", "before_relaxation": {"source": "a guess, made by putting other elements into another crystal's structure, and relaxing or resizing it with learned potentials", "space_group": "I4/mcm", "cell": {"a": 7.691, "c": 15.168}, "sites": [["Ca", "4c", 0, 0, 0], ["Ca", "16l", 0.1749, 0.6749, 0.1265], ["Ir", "8h", 0.3833, 0.8833, 0], ["Bi", "4a", 0, 0, 0.25]]}}, "values": {"formation_energy_eV_per_atom": -0.607, "energy_above_hull_meV_per_atom": 3, "cohesive_energy_eV_per_atom": 3.98, "band_gap_eV": 0.0, "states_at_fermi_level_per_eV_per_atom": 0.4, "unenhanced_sommerfeld_coefficient_mJ_per_K2_per_mol_of_atoms": 0.95, "density_g_per_cm3": 5.95, "volume_Å3_per_atom": 27.67, "magnetic_order": "none", "formation_energy_with_spin_orbit_eV_per_atom": -0.581, "band_gap_with_spin_orbit_eV": 0.0, "states_at_fermi_level_with_spin_orbit_per_eV_per_atom": 0.42, "dimensions_of_bonding": 3, "is_polar": false, "nearest_neighbours_Å": {"Ir–Ir": 2.57, "Ca–Ir": 2.95, "Ca–Bi": 3.38}, "neighbours": {"Ca1": "4 Ir at 3.08 Å, 8 Ca at 3.42 Å and 2 Bi at 3.72 Å", "Ca2": "3 Ir (1 at 2.95 and 2 at 2.98 Å), 2 Bi at 3.38 Å and 4 Ca (2 at 3.42, 1 at 3.80 and 1 at 3.82 Å)", "Ir": "1 Ir at 2.57 Å and 8 Ca (2 at 2.95, 4 at 2.98 and 2 at 3.08 Å)", "Bi": "10 Ca (8 at 3.38 and 2 at 3.72 Å)"}, "lowest_mixture_of_other_formulas": [{"formula": "Ca5Ir2", "space_group": "C2/c", "share_of_atoms": 0.51, "formation_energy_eV_per_atom": -0.347, "structure_is_from": "Alexandria"}, {"formula": "Ca5Bi3", "space_group": "Pnma", "share_of_atoms": 0.333, "formation_energy_eV_per_atom": -1.042, "structure_is_from": "the Materials Project"}, {"formula": "CaIr2", "space_group": "P6_3/mmc", "share_of_atoms": 0.156, "formation_energy_eV_per_atom": -0.545, "structure_is_by_analogy": true}], "energy_above_that_mixture_meV_per_atom": 3}, "notes_on_the_results": {"notes": ["The relaxed crystal is itself among the listed phases, one built by analogy with a form of La₅Ir₂Bi.", "No moments survive from a start with parallel spins."]}, "run_times": {"relaxation_and_ground_state": ["The learned potential PET-MAD, first guess at the structure, which DFT may not use (16 atoms): 8 s on 4 vCPUs (AMD EPYC).", "r²SCAN single point, 4 runs (16 atoms): from 11 s (75 k-points, light settings) to 31 s (3×3×3 k-mesh, spin-polarised) on 4 vCPUs (AMD EPYC), summing to 88 s.", "r²SCAN relaxation (16 atoms, 5×5×5 k-mesh, 6 steps): 17 s on 16 vCPUs (AMD EPYC).", "r²SCAN single point with band energies (16 atoms, 5×5×5 k-mesh, bands at 61 k-points): 14 s on 16 vCPUs (AMD EPYC).", "r²SCAN single point with density of states (16 atoms, 75 k-points, 600-point k-mesh for the density of states): 14 s on 16 vCPUs (AMD EPYC).", "r²SCAN+SOC single point with density of states (16 atoms, 75 k-points, 600-point k-mesh for the density of states): 58 s on 16 vCPUs (AMD EPYC).", "Together these used 34 vCPU-minutes."]}}